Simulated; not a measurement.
{"formula": "Mg(NH3)2Cl2", "space_group": "Imma", "property": "Bader charges", "method": {"name": "r²SCAN+rVV10, with Bader's analysis of the density", "program": "our DFT code", "known_error": "In our tests on over 100 crystals, our DFT code's and VASP's mean charges of an element differed by 0.01 e in the median, and by about 0.3 e at most, in perchlorates, where our DFT code's match a calculation with all the electrons."}, "notes": ["A Bader charge is not an oxidation state: in a salt it's usually smaller, and in an alloy it also counts how the atoms share the space.", "Our own script averages the atoms' charges, and gives any maximum of the density on a bond between two like atoms of a non-metal or metalloid to those atoms.", "The remaining notes are on the crystal's structure and ground state.", "The gap in r²SCAN+rVV10 is typically 20 to 30% too narrow, by our tests."], "caution": "The crystal's structure or ground state is in some doubt; see the notes after the results.", "values": {"mean_charges_e": {"Mg": 1.74, "N": -1.26, "H": 0.41, "Cl": -0.85}, "mean_basin_volumes_Å3": {"Mg": 5.3, "N": 16.2, "H": 3.6, "Cl": 30.8}}, "structure": {"cell": {"a": 7.427, "b": 8.054, "c": 8.089}, "sites": [["Mg", "4e", 0, 0.25, 0.2452], ["N", "8h", 0, 0.0158, 0.7642], ["H", "8h", 0, 0.0728, 0.6518], ["H", "16j", 0.1083, 0.0618, 0.8267], ["Cl", "8i", 0.2423, 0.25, 0.4657]], "relaxed_in": "r²SCAN+rVV10", "starting_structure": "a calculated one from the Materials Project"}, "ground_state": {"method": "r²SCAN+rVV10", "program": "our DFT code", "energy_above_hull_meV_per_atom": 0, "magnetic_order": "none"}, "notes_on_the_results": {"notes": ["The remaining notes are on the crystal's structure and ground state.", "Learned potentials relaxed some other structures of this formula and put them higher, and DFT didn't calculate them, so one may still be lower."]}, "run_times": {"this_property": ["Our DFT code, r²SCAN+rVV10 single point with Bader charges (22 atoms, 192 k-points): 9 s on 16 vCPUs (AMD EPYC)."]}}